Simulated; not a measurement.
{"formula": "PdAuSe4", "space_group": "P2/m", "property": "optical response and colour of a metal", "method": {"name": "r²SCAN", "program": "dft", "known_error": "In our tests on 21 metals, its reflectance near 633 nm missed the measured one by 4 percentage points in the median, but by 19 to 28 in copper, TiN and AuAl₂, and in an earlier test by 38 in VN."}, "notes": ["The spectrum is that of independent particles, without local fields or spin–orbit coupling. The free electrons' damping isn't calculated, but taken as 0.1 eV. The transitions between bands are smeared by 0.1 eV, and their lifetimes, which would smooth peaks and dips, are left out.", "A reflectance is a flat surface's at normal incidence, and the colour is that of its mirror reflection in daylight. They and ε are means over polarisations. The film is free-standing and has that mean ε, and the sunlight is AM1.5G. The sphere is far smaller than the wavelength, and a value for a range is a mean over photon energy.", "The lowest plasmon is taken as the first energy at which ε₁ rises through zero with an ε₂ under 2, or under 5 if that zero is sharp. The strongest peak of energy loss can lie far higher. Over 8 eV ε₁ often grazes zero, so the plasmon can be many eV wide, and another zero could have counted. Its energy hasn't been tested against measurement."], "values": {"unscreened_plasma_energy_of_free_electrons_eV": 3.4, "least_unscreened_plasma_energy_over_polarisations_eV": 2.56, "polarisation_of_plasmon_and_onset": "in the direction in which the crystal conducts best", "lowest_plasmon_eV": 18.69, "interband_onset_eV": null, "reflectance_percent": {"450 nm": 47, "550 nm": 46, "633 nm": 45, "650 nm": 45}, "permittivity_at_633_nm": {"ε1": 4.6, "ε2": 15}, "interband_ε2": {"0.5 eV": 37, "0.75 eV": 20, "1 eV": 22, "1.25 eV": 13, "1.5 eV": 12, "2 eV": 14, "3 eV": 11, "5 eV": 4.4}, "colour_CIELAB": {"L*": 73, "a*": 0, "b*": -1, "C*": 1}, "sunlight_absorbed_by_an_opaque_piece_percent": 51, "daylight_through_a_10_nm_film_percent": 31, "width_of_hyperbolic_range_eV": 0.0, "absorption_of_a_small_sphere_in_water_um2_per_um3": {"400 to 700 nm": 16, "700 to 1350 nm": 6.8}, "mean_interband_ε2_from_800_to_2500_nm": 19}, "structure": {"cell": {"a": 4.983, "b": 3.775, "c": 7.233, "beta": 90.93}, "sites": [["Pd", "1a", 0, 0, 0], ["Au", "1f", 0, 0.5, 0.5], ["Se", "2m", 0.21, 0, 0.3225], ["Se", "2n", 0.316, 0.5, 0.8959]], "relaxed_in": "r²SCAN", "starting_structure": "a guess, made by putting other elements into another crystal's structure, and relaxing or resizing it with learned potentials"}, "ground_state": {"method": "r²SCAN", "program": "dft", "energy_above_hull_meV_per_atom": 3, "magnetic_order": "none"}, "notes_on_the_results": {"notes": ["The DFT code found the electrons' ground state again for the spectrum, with its own PAW datasets, at the structure that an earlier build had relaxed. The spectrum's ε₁ includes, at each photon energy, the part from the empty bands above those that are summed, and from the atoms' cores where their datasets allow that.", "The free electrons' plasma energy is 3.40 eV (3.8 at 18° from a, 3.7 along b and 2.6 at 19° from c). The plasmon is given for light polarised in the direction in which the crystal conducts best. That polarisation's ε₁ first rises through zero at 1.65 eV, but with an ε₂ of 10 that is too damped to count as a plasmon. The lowest zero that is sharp, or has little loss, is the plasmon at 18.69 eV.", "Up to 8 eV, the mean ε₂ of the transitions between bands has local peaks of 40 at 0.4 eV, 15 at 1.9 eV and 6.9 at 5.8 eV. For light polarised in the direction in which the crystal conducts best, the ε₂ of the transitions between bands is already over 1 at 0.3 eV, the lowest energy that is looked at, so no onset is given. A clear window, in which it stays under 1 just above the plasmon, is looked for only where the plasmon lies under 5 eV.", "At 633 nm, by axis, ε is −0.37 + 12i at 19° from a, 1.2 + 21i along b and 13 + 11i at 20° from c. Depending on the polarisation, the reflectance runs from 39 to 53%, a contrast of 14 points.", "Between 0.5 and 5 eV, a small sphere of it in water absorbs with its most prominent peak at 4.52 eV, where its cross-section for each volume is 64 μm² per μm³ and ε is −0.44 + 4.2i for the polarisation that absorbs most. The sphere's plasmon needs ε₁ near −3.5 and a small ε₂.", "From 4.44 eV to 8 eV, the highest that is looked at, ε₁ is negative for one polarisation and positive for another, and that is the widest of several such stretches. But to count as hyperbolic it has to be larger in size than ε₂ in both, and no such range is 0.05 eV wide. Within that stretch it comes nearest at 6.52 eV, where ε is −2.0 + 4.9i at 26° from c and 1.4 + 3.4i at 27° from a.", "ε₁ only grazes zero at the plasmon of 18.69 eV, so a small change in ε₁ would remove that crossing. At energies just above the plasmon it stays under 0.02, and it turns negative again at 19.04 eV. Its widest positive stretch after that is from 19.37 eV to the spectrum's end, at 23.53 eV."]}, "run_times": {"this_property": ["r²SCAN single point with independent-particle optics (6 atoms, 420 k-points, 45 empty bands, k·p interpolation between 105 of the k-points): 75 s on 16 vCPUs (Intel Xeon)."]}}